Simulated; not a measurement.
{"formula": "Li2CeBiS4", "space_group": "P2/m", "property": "orbital make-up of the electronic states", "method": {"name": "r²SCAN, with Löwdin's projections of the states", "program": "our DFT code", "known_error": "In our tests on 61 crystals, our DFT code and VASP agreed within 0.05 eV on a centre and 1 point on a share nine times in ten, but another choice of orbitals often changes a share by 10 to 60% of itself, and typically moves a centre by 0.1 eV, or by 0.3 for an early metal's d and 0.7 for a metal's p."}, "notes": ["Our DFT code projects the states on free atoms' orbitals, made orthogonal by Löwdin's method, and our own script averages over energy, so counts and shares are approximate.", "A shell's centre is the mean energy of the middle 80% of its filled states, over all its element's atoms, and its marks are the means around their 10% and 90% points. Its count includes its share of the bonds, so a formally empty shell has one too.", "Energies are from the valence-band top, and states are counted down to −12 eV, or −17 for Ce 5d, Bi 6s, Bi 6p and S 3p. A shell may have gaps between its marks, so its centre is a mean and needn't be a level. Weight in a distant band can pull a mark far out, and the centre too.", "The shares of the highest filled and the lowest empty state are means over any states that are degenerate with them. Those within 0.3 eV can differ, since a flatter band nearby can outweigh that state.", "The rest of the states lies in shells that aren't named, such as most elements' outer s, or in no orbital, as between the atoms. Most metals' empty p shells aren't projected on, so their neighbours' counts and shares take in part of that weight.", "The d shell of Ce is wide enough to take in part of the neighbours' states, so its weight in the filled states can be too high.", "These states are calculated without spin–orbit coupling, which would split Bi 6p and Ce 4f, and could mix or swap the make-up of the band edges.", "The remaining notes are on the crystal's structure and ground state.", "r²SCAN leaves the 4f electron of trivalent Ce at the Fermi level, which can make an insulator a metal. A partly filled 4f shell has several states in r²SCAN, and a calculation can end in one that is up to 0.1 eV per atom above the lowest.", "The ground state leaves out spin–orbit coupling, which may narrow or close its gap.", "Beside the open 4f shell of trivalent Ce, Eu or Yb, the gap in r²SCAN usually opens at the 4f levels, and was 4 to 8 times too narrow in our tests on five oxides.", "r²SCAN can choose the wrong magnetic order, or give one to a crystal that really has none."], "caution": "The crystal's structure or ground state is in some doubt; see the notes after the results.", "structure": {"cell": {"a": 6.68, "b": 4.036, "c": 6.985, "beta": 110.4}, "sites": [["Li", "1a", 0, 0, 0], ["Li", "1f", 0, 0.5, 0.5], ["Ce", "1e", 0.5, 0.5, 0], ["Bi", "1g", 0.5, 0, 0.5], ["S", "2m", 0.2422, 0, 0.7446], ["S", "2n", 0.2401, 0.5, 0.2491]], "relaxed_in": "r²SCAN", "starting_structure": "a calculated one from the Alexandria database"}, "values": {"filled_shells": {"Ce 5d": {"electrons_per_atom": 1.8, "centre_eV": null, "lower_mark_eV": null, "upper_mark_eV": -2.5}, "Ce 4f": {"electrons_per_atom": 1.2, "centre_eV": -0.36, "lower_mark_eV": -2.7, "upper_mark_eV": 0.0}, "Bi 6s": {"electrons_per_atom": 2.0, "centre_eV": -11.13, "lower_mark_eV": -14.5, "upper_mark_eV": -3.5}, "Bi 6p": {"electrons_per_atom": 2.1, "centre_eV": null, "lower_mark_eV": null, "upper_mark_eV": -3.7}, "S 3p": {"electrons_per_atom": 4.8, "centre_eV": -3.37, "lower_mark_eV": -5.1, "upper_mark_eV": -2.2}}, "shares_within_0.3_eV_of_the_valence_band_top_percent": {"Ce 4f": 99}, "shares_within_0.3_eV_of_the_conduction_band_bottom_percent": {"Ce 4f": 70, "Bi 6p": 13, "S 3p": 5, "Ce 5d": 4, "the rest": 7}, "shares_of_the_highest_filled_state_percent": {"Ce 4f": 100}, "shares_of_the_lowest_empty_state_percent": {"Bi 6p": 57, "S 3p": 17, "Ce 4f": 9, "the rest": 18}, "other_spins_edge_below_the_valence_band_top_eV": 1.42, "other_spins_edge_above_the_conduction_band_bottom_eV": 0.01, "top_and_bottom_have_opposite_spins": true}, "ground_state": {"method": "r²SCAN", "program": "our DFT code", "energy_above_hull_meV_per_atom": 19, "magnetic_order": "ferromagnetic", "kind_of_order_is_decided_in_this_method": false}, "notes_on_the_results": {"notes": ["Part of Ce 5d lies far down, among the s bands, which pull its lower mark down to −13.3 eV, and can pull its centre too, which comes out at −4.92 eV, so neither is given as a value.", "Part of Bi 6p lies far down, among the s bands, which pull its lower mark down to −12.8 eV, and can pull its centre too, which comes out at −5.64 eV, so neither is given as a value.", "The remaining notes are on the crystal's structure and ground state.", "The magnetic order is undecided, since the lowest states are too close to rank with confidence.", "The magnetic order is in doubt, since the runs that ranked the orders may have filled the orbitals differently."]}, "run_times": {"this_property": ["Our DFT code, r²SCAN single point with density of states (8 atoms, 175 k-points, 1,134-point k-mesh for the density of states, spin-polarised): 49 s on 16 vCPUs (Intel Xeon)."]}}